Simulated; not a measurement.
{"formula": "FrRb2Sb", "space_group": "Fm-3m", "property": "spin–orbit splittings at the band edges", "method": {"name": "r²SCAN with spin–orbit coupling", "program": "dft", "known_error": "In our tests on 11 semiconductors with no atom heavier than tellurium, r²SCAN's split-off energies were typically 5% under the measured ones (in Carrier and Wei, arXiv:cond-mat/0403409), while its gaps are usually too narrow, and its spin splittings have had only one test against measurement (Sakano et al., arXiv:1205.3005)."}, "notes": ["The bands, and so the gap, were made self-consistent with spin–orbit coupling, with no atom moved.", "The crystal has an inversion, which with time reversal keeps every level twofold, so no band's spins are split.", "The remaining notes are on the crystal's structure and ground state.", "Nearly all the compounds of Fr from which the hull is built are copies of like elements' compounds, so a missing competing phase is likelier than usual.", "Without spin–orbit coupling, a narrow gap in r²SCAN+rVV10 of a compound of Sb, Te, Hg or Tl can be too wide as well as too narrow.", "With spin–orbit coupling a gap in r²SCAN+rVV10 is usually too narrow, so it needn't be nearer the real one than the gap without."], "structure": {"cell": {"a": 8.884}, "sites": [["Fr", "4a", 0, 0, 0], ["Rb", "8c", 0.25, 0.25, 0.25], ["Sb", "4b", 0.5, 0.5, 0.5]], "relaxed_in": "r²SCAN+rVV10", "starting_structure": "a guess, made by putting other elements into another crystal's structure, with its cell estimated from like compounds, by learned potentials and a fit to DFT's volumes"}, "values": {"r²SCAN_gap_without_the_coupling_eV": 1.18, "r²SCAN_gap_with_the_coupling_eV": 1.03, "valence_top_at": "X", "conduction_bottom_at": "Γ", "valence_spin_splitting_meV": 0, "valence_spin_splitting_coefficient_α_eV_Å": 0, "conduction_spin_splitting_meV": 0, "conduction_spin_splitting_coefficient_α_eV_Å": 0}, "ground_state": {"method": "r²SCAN+rVV10", "program": "dft", "energy_above_hull_meV_per_atom": 0, "magnetic_order": "none"}, "notes_on_the_results": {"notes": ["Without the coupling, neither edge is a threefold level that lies clear of the other bands, so no split-off energy is given."]}, "run_times": {"this_property": ["r²SCAN single point, 2 runs (4 atoms): 4 s (4×4×4 k-mesh) and 6 s (6×6×6 k-mesh) on 4 vCPUs (Intel Xeon).", "r²SCAN single point with band energies, 4 runs (4 atoms, 4×4×4 k-mesh): from 4 s (bands at 6 k-points) to 8 s (bands at 32 k-points) on 4 vCPUs (Intel Xeon), summing to 21 s.", "r²SCAN+SOC single point with band energies (4 atoms, 4×4×4 k-mesh, with a search for the band edges over many further k-points): 9 s on 16 vCPUs (AMD EPYC).", "Together these used 4.5 vCPU-minutes."]}}